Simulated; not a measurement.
{"formula": "CaMn5P3", "space_group": "Cmcm", "property": "relaxed structure and formation energy", "method": {"name": "r²SCAN", "program": "dft", "known_error": "On magnetic metals in our tests, it missed measured formation enthalpies by 0.08 eV per atom and volumes by 2% on average. Its competing phases and elements may have used any of our builds. Put on one zero, their energies agreed within 0.13 meV per atom in nine of ten, but about one magnetic run in fifty ended in another state."}, "notes": ["A learned potential took the relaxation's first steps, and DFT finished it. No distortion of lower symmetry was looked for, except any that an order of spins or orbitals brings, so the crystal may be unstable against one.", "The hull is built from a list of measured and predicted phases of these elements, in the same method. Most of those were relaxed by a learned potential and then loosely by DFT, which in a few left the potential's cell as it was.", "In our tests the cohesive energies of 22 transition metals missed by 0.4 eV per atom on average, and a compound carries its elements' errors in proportion.", "The states at the Fermi level are averaged over about 0.1 eV.", "A label such as Mn1 counts that element's sites, in the structure's order.", "Our list of phases has no other structure of this formula, so none was compared.", "A non-collinear magnetic order, of which none was calculated, may be lower.", "r²SCAN can give a metal moments that are too large, or that the real one lacks, and can choose the wrong order.", "r²SCAN's large moments on Mn made several metals' volumes over 5% too large in our tests."], "caution": "Some of these results are doubtful; see the notes after them.", "structure": {"cell": {"a": 3.751, "b": 12.588, "c": 11.638}, "sites": [["Ca", "4c", 0, 0.1707, 0.25], ["Mn", "4a", 0, 0, 0], ["Mn", "8f", 0, 0.1953, 0.5587], ["Mn", "8f", 0, 0.4456, 0.1435], ["P", "4c", 0, 0.8719, 0.25], ["P", "8f", 0, 0.3803, 0.5547]], "relaxed_in": "r²SCAN", "before_relaxation": {"source": "a calculated one from the Alexandria database", "space_group": "Cmcm", "cell": {"a": 3.732, "b": 12.013, "c": 11.021}, "sites": [["Ca", "4c", 0, 0.1673, 0.25], ["Mn", "4a", 0, 0, 0], ["Mn", "8f", 0, 0.192, 0.5602], ["Mn", "8f", 0, 0.4489, 0.1477], ["P", "4c", 0, 0.8859, 0.25], ["P", "8f", 0, 0.3791, 0.5507]]}}, "values": {"formation_energy_eV_per_atom": -0.644, "energy_above_hull_meV_per_atom": 89, "cohesive_energy_eV_per_atom": 3.8, "band_gap_eV": 0.0, "states_at_fermi_level_per_eV_per_atom": 0.44, "unenhanced_sommerfeld_coefficient_mJ_per_K2_per_mol_of_atoms": 1.03, "density_g_per_cm3": 4.93, "volume_Å3_per_atom": 15.26, "magnetic_order": "ferrimagnetic", "kind_of_order_is_decided_in_this_method": false, "net_moment_μB_per_formula_unit": 3.1, "dimensions_of_bonding": 3, "is_polar": false, "nearest_neighbours_Å": {"Mn–P": 2.33, "Ca–P": 3.02}, "neighbours": {"Ca": "6 P (4 at 3.02 and 2 at 3.15 Å) [distorted CaP₆ trigonal prism; 1 more P at 3.76 Å]", "Mn1": "4 P at 2.49 Å and 6 Mn (2 at 2.55 and 4 at 2.60 Å) [2 more P at 3.33 Å]", "Mn2": "4 P (1 at 2.33, 1 at 2.38 and 2 at 2.48 Å) and 5 Mn (1 at 2.55, 2 at 2.70 and 2 at 2.76 Å) [MnP₄ tetrahedron, angles 98 to 112°]", "Mn3": "4 P (1 at 2.42, 2 at 2.43 and 1 at 2.45 Å) and 5 Mn (1 at 2.48, 2 at 2.60 and 2 at 2.76 Å)", "P1": "6 Mn (2 at 2.38 and 4 at 2.43 Å) and 2 Ca at 3.15 Å", "P2": "7 Mn at 2.33 to 2.49 Å and 2 Ca at 3.02 Å"}, "shortest_distances_of_other_pairs_Å": {"Ca–Mn": 3.36, "Ca–Ca": 3.75}, "lowest_mixture_of_other_formulas": [{"formula": "CaMn2P2", "space_group": "P-3m1", "share_of_atoms": 0.556, "formation_energy_eV_per_atom": -0.989, "structure_is_from": "the Materials Project"}, {"formula": "Mn2P", "space_group": "Pnma", "share_of_atoms": 0.333, "formation_energy_eV_per_atom": -0.553, "structure_is_by_analogy": true}, {"formula": "Mn", "share_of_atoms": 0.111}], "energy_above_that_mixture_meV_per_atom": 89}, "notes_on_the_results": {"notes": ["Through its 6 P, Ca shares faces with 2 Ca, edges with 10 Mn, and corners with 20 Mn. Through its 4 P, Mn1 shares edges with 2 Ca and 8 Mn, and corners with 4 Ca and 8 Mn (Mn–P–Mn 128 to 132°). Through its 4 P, Mn2 shares edges with 3 Ca and 5 Mn, and corners with 2 Ca and 13 Mn (Mn–P–Mn 98 to 154°). Through its 4 P, Mn3 shares edges with 1 Ca and 6 Mn, and corners with 6 Ca and 10 Mn (Mn–P–Mn 101 to 154°).", "The formation energy is relative to fcc Ca, antiferromagnetic δ-Mn (lower in r²SCAN than its usual form) and black P (measured enthalpies usually start from red P or else from white P, which lies higher).", "The Mn₂P in the mixture lies 18 meV per atom below a measured form, which is in space group P-62m (COD 1539073).", "The magnetic order is undecided, since the lowest states are too close to rank with confidence.", "In its magnetic order, a distortion shifts atoms by up to 0.06 Å, which is averaged out in the structure that is given."]}, "run_times": {"relaxation_and_ground_state": ["The learned potential PET-OMat, first guess at the structure, which DFT may not use (18 atoms): 7 s on 4 vCPUs (Intel Xeon).", "r²SCAN single point, 3 runs (18 atoms): from 29 s (180 k-points, light settings) to 66 s (40 k-points, spin-polarised) on 4 vCPUs (Intel Xeon), summing to 2.5 min.", "r²SCAN single point, 110 runs (spin-polarised): from 9 s (18 atoms, 180 k-points, light settings) to 91 s (18 atoms, 324 k-points) on 16 vCPUs, summing to 57 min.", "r²SCAN relaxation, 11 runs (spin-polarised): from 25 s to 2.6 min (both of those: 18 atoms, 180 k-points, 8 steps) on 16 vCPUs, summing to 14 min.", "r²SCAN single point with band energies (18 atoms, 324 k-points, bands at 147 k-points, spin-polarised): 2.2 min on 16 vCPUs (Intel Xeon).", "Together these used 20 vCPU-hours."]}}